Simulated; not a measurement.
{"formula": "MgI2", "space_group": "P-3m1", "property": "effective masses", "method": {"name": "r²SCAN+rVV10 without spin–orbit coupling or phonons, as the bare bands' conductivity masses, averaged over each edge's carriers at 300 K", "program": "The DFT code and BoltzTraP2 26.3.1", "known_error": "In our tests against HSE06 with spin–orbit coupling, r²SCAN's mean masses were 8% off for the electrons of 12 semiconductors and 13% off for the holes of nine, which were mostly too light."}, "notes": ["A carrier's mass is the harmonic mean over directions.", "The distance to the next band is the least at one k-point, among the states within 0.1 eV of the edge.", "Spin–orbit coupling on its heavy atoms can change the masses markedly.", "Coordinates of k are in the reciprocal axes of the conventional cell.", "The remaining notes are on the crystal's structure and ground state.", "The gap of a halide in r²SCAN+rVV10 is typically 25 to 35% too narrow, by our tests.", "With spin–orbit coupling a gap in r²SCAN+rVV10 is usually too narrow, so it needn't be nearer the real one than the gap without."], "structure": {"cell": {"a": 4.154, "c": 6.881}, "sites": [["Mg", "1a", 0, 0, 0], ["I", "2d", "1/3", "2/3", 0.2425]], "relaxed_in": "r²SCAN+rVV10", "starting_structure": "a measured one from the Crystallography Open Database"}, "values": {"electron_mass_mₑ": 0.52, "electron_masses_by_direction_mₑ": {"in the ab plane": 0.4, "along c": 1.4}, "electron_density_of_states_mass_mₑ": 1.9, "effective_density_of_conduction_states_at_300_K_per_cm3": 6.8e+19, "conduction_bottom_at": "near k = (0, 0.47, 0.33)", "distance_to_the_next_conduction_band_eV": 1.33, "hole_mass_mₑ": 1.2, "hole_masses_by_direction_mₑ": {"in the ab plane": 2.9, "along c": 0.58}, "hole_density_of_states_mass_mₑ": 2.0, "effective_density_of_valence_states_at_300_K_per_cm3": 7.1e+19, "valence_top_at": "Γ", "distance_to_the_next_valence_band_eV": 0.0}, "ground_state": {"method": "r²SCAN+rVV10", "program": "dft", "energy_above_hull_meV_per_atom": 0, "magnetic_order": "none"}, "run_times": {"this_property": ["r²SCAN+rVV10 single point with band energies, 6 runs (3 atoms, 144 k-points): from 5 s (bands at 1 k-point) to 9 s (bands at 320 k-points) on 4 vCPUs (AMD EPYC), summing to 47 s.", "BoltzTraP2, band interpolation and Boltzmann transport (3 atoms, 6 bands, 545 irreducible k-points): 12 s on 4 vCPUs (AMD EPYC).", "Together these used 3.9 vCPU-minutes."]}}